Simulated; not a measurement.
{"formula": "C7H2BrCl2N", "space_group": "P2_1/c", "property": "effective masses", "method": {"name": "r²SCAN+rVV10 without spin–orbit coupling or phonons, as the bare bands' conductivity masses, averaged over each edge's carriers at 300 K", "program": "The DFT code and BoltzTraP2 26.3.1"}, "notes": ["A carrier's mass is the harmonic mean over directions.", "The distance to the next band is the least at one k-point, among the states within 0.1 eV of the edge.", "Values are capped at 50 mₑ. A heavier mass is only rough, and the interpolation's noise can make it far too light.", "Coordinates of k are in the reciprocal axes of the conventional cell.", "The remaining notes are on the crystal's structure and ground state.", "In a crystal of molecules, the gap in r²SCAN+rVV10 was typically 35 to 45% narrower than by G₀W₀ in our tests."], "structure": {"cell": {"a": 3.831, "b": 11.681, "c": 17.651, "beta": 96.34}, "sites": [["C", "4e", 0.0333, 0.2189, 0.4514], ["C", "4e", 0.0644, 0.1681, 0.3813], ["C", "4e", 0.0619, 0.7273, 0.1843], ["C", "4e", 0.1219, 0.6742, 0.5427], ["C", "4e", 0.224, 0.665, 0.681], ["C", "4e", 0.248, 0.6174, 0.6087], ["C", "4e", 0.3626, 0.6074, 0.7483], ["H", "4e", 0.1398, 0.6353, 0.4878], ["H", "4e", 0.1888, 0.0855, 0.3767], ["N", "4e", 0.4824, 0.5604, 0.8027], ["Br", "4e", 0.2178, 0.1458, 0.5421], ["Cl", "4e", 0.0079, 0.6706, 0.2717], ["Cl", "4e", 0.4287, 0.0169, 0.1027]], "relaxed_in": "r²SCAN+rVV10", "starting_structure": "a measured one from the Crystallography Open Database"}, "values": {"electron_mass_mₑ": 7.7, "electron_masses_by_direction_mₑ": {"at 12° from the normal to the ab plane": 3.9, "at 12° from a": 9.8, "along b": 37}, "electron_density_of_states_mass_mₑ": 11, "effective_density_of_conduction_states_at_300_K_per_cm3": 9e+20, "conduction_bottom_at": "zone-boundary point k = (0.5, 0, 0)", "distance_to_the_next_conduction_band_eV": 0.0, "hole_mass_mₑ": 7.9, "hole_masses_by_direction_mₑ": {"at 7° from the normal to the bc plane": 3.3, "at 7° from c": 16, "along b": "over 50"}, "hole_density_of_states_mass_mₑ": 8.3, "effective_density_of_valence_states_at_300_K_per_cm3": 6e+20, "valence_top_at": "Γ", "distance_to_the_next_valence_band_eV": 0.0}, "ground_state": {"method": "r²SCAN+rVV10", "program": "dft", "energy_above_hull_meV_per_atom": 290, "magnetic_order": "none"}, "notes_on_the_results": {"notes": ["The conduction band comes within 0.02 eV of its bottom at Γ too.", "Holes, whose edge lies at Γ: 3.34 mₑ at 7° from the normal to the bc plane, 16.5 at 7° from c and 54 along b, with a harmonic mean of 7.92. Their density-of-states mass, with all bands and valleys, is 8.33 mₑ. At the edge's own wavevector, the next band lies 0.04 eV lower. Among the states within 0.1 eV of the edge, that vertical distance falls to zero."], "on_the_method": {"known_error": "We have no test on crystals of molecules or on bands as narrow as its electrons' and holes', whose masses depend strongly on the functional, and whose real carriers often hop as small polarons."}}, "run_times": {"this_property": ["r²SCAN+rVV10 single point with band energies, 6 runs (52 atoms, 12 k-points): from 24 s (bands at 76 k-points) to 2.8 min (bands at 168 k-points) on 16 vCPUs, summing to 9.2 min.", "BoltzTraP2, band interpolation and Boltzmann transport (52 atoms, 12 bands, 502 irreducible k-points): 14 s on 4 vCPUs (AMD EPYC).", "Together these used 2.5 vCPU-hours."]}}